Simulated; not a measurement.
{"series": "The residual resistivity of Mo (bcc) with defects, about 25 for each 100 of all the crystal's sites", "what_changes": "the defect", "about": "These values are gathered from the members' own records, and the series may have further members that aren't given here. A pair of members is compared in the methods that have both. The methods disagree on it if two put it in opposite orders, each by more than any stated margin, and it's otherwise too close to tell if one is within that margin. Signs are counted likewise. A percentage is null where the mean size is within the margin. Agreement between methods doesn't show that they're right.", "quantities": [{"quantity": "the residual resistivity, in µΩ·cm", "methods_and_checks": ["The Kubo–Greenwood formula on plane-wave DFT in VASP, with our own extrapolation from an added scattering rate η to none, in three random supercells of about 200 sites, with their atoms at rest after relaxations by a learned potential and then PBEsol. The cells' scatter leaves a value unsure by several per cent or more, in all the methods alike, so close members' order is unsure. We didn't calculate whether a crystal would hold so much disorder. We compared about 680 of our results with about 3 defects for each 100 sites, in PBEsol, with the dilute limit by another method and program, which they needn't match exactly. In hosts with ample carriers, about 530 defects with no spin gave a median of 0.99 times that limit, with four fifths between 0.78 and 1.22 times, and all between 0.3 and 2.5. Another 70 weak scatterers, whose limit is under 5 µΩ·cm, gave 0.8 to 2.3 times, and 34 that were run with spin 0.2 to 1.9. In semimetals and other hosts with few carriers, 46 gave 0.1 to 3.3 times. That leaves out the cases that we call unresolved and ten whose guests lay in another place, and no larger amount was compared. The functionals share these errors, so their spread is no bound on them. This method narrowly passed its lab check on crystals. r²SCAN (or PBEsol, for three with moments) was off by a factor of 1.32 on average, where our limit for passing is 1.35, against the measured residual resistivities of 21 crystals with 2 to 26% of vacancies or solutes. It gave 0.6 to 1.3 times the measured value, but 3.5 times for one nitride whose perfect crystal is unstable. It put in the right order all ten pairs that differ only in amount, and whose measured values differ by over 20%. None had interstitials or exchanged atoms, and none was of NiAl, TiN, Ru, Mo, Rh or Ir."], "members": [{"member": "Cr on sites of Mo", "note": "In r²SCAN the cells differ so much that the value is over 15% unsure. Its moments began parallel, and its electrons' spins never flip. Unaligned moments or spin–orbit coupling could raise the value. r²SCAN tends to overestimate metals' moments. The methods differ by over 30%. It rests on only 2 of the three cells. ", "PBEsol": 3.5, "r²SCAN": 6.3, "LDA": 3.5}, {"member": "Nb on sites of Mo", "note": "In r²SCAN a higher range of η moves the value by over 20%.", "r²SCAN": 5.0, "PBEsol": 4.7, "LDA": 4.6}, {"member": "Re on sites of Mo", "note": "Spin–orbit coupling, which these values lack, raised the resistivity of a lone defect of their sort by 27% in our other runs.", "r²SCAN": 5.4, "PBEsol": 5.3, "LDA": 5.2}, {"member": "Ta on sites of Mo", "note": "In r²SCAN, PBEsol and LDA a higher range of η moves the value by over 20%. Spin–orbit coupling, which these values lack, raised the resistivity of a lone defect of their sort by 25% in our other runs.", "r²SCAN": 6.6, "PBEsol": 6.4, "LDA": 6.1}, {"member": "Ti on sites of Mo", "r²SCAN": 22.2, "PBEsol": 20.7, "LDA": 20.1}, {"member": "V on sites of Mo", "r²SCAN": 6.3, "PBEsol": 5.5, "LDA": 5.1}, {"member": "W on sites of Mo", "note": "In r²SCAN, PBEsol and LDA a higher range of η moves the value by over 20%. Spin–orbit coupling, which these values lack, raised the resistivity of a lone defect of their sort by 60% in our other runs.", "r²SCAN": 1.1, "PBEsol": 1.1, "LDA": 0.99}], "agreement": {"margin": 2.0, "all methods": {"on_each_member's_sign": {"agree": 6, "disagree": 0, "too_close_to_tell": 1}, "on_each_pair's_order": {"agree": 11, "disagree": 0, "too_close_to_tell": 10}}, "r²SCAN against PBEsol": {"on_each_member's_sign": {"agree": 6, "disagree": 0, "too_close_to_tell": 1}, "on_each_pair's_order": {"agree": 11, "disagree": 0, "too_close_to_tell": 10}, "mean_difference": 0.814, "mean_absolute_difference_as_percent_of_the_mean_size": 12.1, "mean_absolute_difference_in_changes_between_members_as_percent_of_their_mean_size": 18.0}, "LDA against PBEsol": {"on_each_member's_sign": {"agree": 6, "disagree": 0, "too_close_to_tell": 1}, "on_each_pair's_order": {"agree": 12, "disagree": 0, "too_close_to_tell": 9}, "mean_difference": -0.23, "mean_absolute_difference_as_percent_of_the_mean_size": 3.4, "mean_absolute_difference_in_changes_between_members_as_percent_of_their_mean_size": 4.0}}}]}